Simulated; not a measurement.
{"formula": "Tl2TiTe3O12", "space_group": "C2", "property": "relaxed structure and formation energy", "method": {"name": "r²SCAN", "program": "our DFT code", "known_error": "On oxides and halides in our tests, it missed measured formation enthalpies by 0.07 eV per atom and volumes by 1% on average. Its competing phases and elements may have used any of our builds. Put on one zero, their energies agreed within 0.13 meV per atom in nine of ten, but about one magnetic run in fifty ended in another state."}, "notes": ["A learned potential took the relaxation's first steps, and DFT finished it. No distortion of lower symmetry was looked for, except any that an order of spins or orbitals brings, so the crystal may be unstable against one.", "The values with spin–orbit coupling rest on a further run, with no atom moved. All the others leave it out. In our tests on six compounds, our DFT code and VASP differed by 0.01 eV per atom on average in the coupling's effect on the formation energy.", "The hull is built from a list of measured and predicted phases of these elements, in the same method. Most of those were relaxed by a learned potential and then loosely by DFT, which in a few left the potential's cell as it was.", "In our tests the cohesive energies of 22 transition metals missed by 0.4 eV per atom on average, and a compound carries its elements' errors in proportion.", "Without spin–orbit coupling, which lowers free atoms of Tl, Pb, Bi and Po, the cohesive energy is too high.", "A label such as Te1 counts that element's sites, in the structure's order.", "The gap in r²SCAN is typically 20 to 30% too narrow, by our tests."], "structure": {"cell": {"a": 12.355, "b": 7.175, "c": 7.143, "beta": 124.97}, "sites": [["Tl", "4c", 0.1359, 0, 0.3641], ["Ti", "2a", 0, 0.5023, 0], ["Te", "2b", 0, 0.5026, 0.5], ["Te", "4c", 0.25, 0.7527, 0.0001], ["O", "4c", 0.0657, 0.5029, 0.3203], ["O", "4c", 0.1271, 0.6994, 0.6762], ["O", "4c", 0.1272, 0.3061, 0.6762], ["O", "4c", 0.1272, 0.6958, 0.0657], ["O", "4c", 0.1274, 0.3098, 0.0657], ["O", "4c", 0.1762, 0.0027, 0.9306]], "relaxed_in": "r²SCAN", "before_relaxation": {"source": "a calculated one from the Materials Project", "space_group": "C2", "cell": {"a": 12.354, "b": 7.163, "c": 7.142, "beta": 125.06}, "sites": [["Tl", "4c", 0.135, 0, 0.3659], ["Ti", "2a", 0, 0.5235, 0], ["Te", "2b", 0, 0.5262, 0.5], ["Te", "4c", 0.2497, 0.7769, 0.0007], ["O", "4c", 0.0662, 0.5288, 0.3213], ["O", "4c", 0.1261, 0.7241, 0.6771], ["O", "4c", 0.1275, 0.3308, 0.6761], ["O", "4c", 0.1268, 0.7218, 0.0661], ["O", "4c", 0.1282, 0.3346, 0.0658], ["O", "4c", 0.1765, 0.0273, 0.9302]]}}, "values": {"formation_energy_eV_per_atom": -1.444, "energy_above_hull_meV_per_atom": 0, "cohesive_energy_eV_per_atom": 4.21, "band_gap_eV": 2.43, "gap_is_direct": false, "least_direct_gap_eV": 2.72, "density_g_per_cm3": 6.6, "volume_Å3_per_atom": 14.41, "magnetic_order": "none", "formation_energy_with_spin_orbit_eV_per_atom": -1.409, "band_gap_with_spin_orbit_eV": 2.43, "least_direct_gap_with_spin_orbit_eV": 2.72, "dimensions_of_bonding": 3, "is_polar": false, "nearest_neighbours_Å": {"Te–O": 1.87, "Ti–O": 1.94, "Tl–O": 3.01}, "neighbours": {"Tl": "9 O at 3.01 to 3.42 Å [6 more O at 3.64 to 3.68 Å]", "Ti": "6 O at 1.94 Å [TiO₆ octahedron]", "Te1 and Te2": "6 O at 1.87 to 1.94 Å [TeO₆ octahedron, angles 86 to 94°]", "O1, O4 and O5": "1 Te at 1.87 Å, 1 Ti at 1.94 Å (Te–O–Ti 139°) and 1 Tl at 3.01 to 3.04 Å", "O2, O3 and O6": "2 Te at 1.94 Å (135° apart) and 2 Tl at 3.15 to 3.42 Å"}, "lowest_mixture_of_other_formulas": [{"formula": "TlTe2O6", "space_group": "C2/m", "share_of_atoms": 0.667, "formation_energy_eV_per_atom": -1.019, "structure_is_by_analogy": true}, {"formula": "TiO2", "space_group": "I4_1/amd", "share_of_atoms": 0.167, "formation_energy_eV_per_atom": -3.326, "structure_is_from": "the Materials Project"}, {"formula": "Tl2TeO6", "space_group": "P321", "share_of_atoms": 0.167, "formation_energy_eV_per_atom": -0.948, "structure_is_from": "the Materials Project"}], "energy_above_that_mixture_meV_per_atom": -52}, "notes_on_the_results": {"notes": ["The crystal's structure is within 0.1 Å of space group R-3m.", "Through its 9 O, Tl shares faces with 3 Te, edges with 3 Tl, and corners with 3 Ti and 6 Te. Through its 6 O, Ti shares corners with 6 Tl and 6 Te. Through its 6 O, each Te shares faces with 2 Tl, and corners with 4 Tl, 2 Ti and 4 Te (Te–O–Te 135°).", "The formation energy is relative to hcp Tl, ω-Ti (lower in r²SCAN than its usual form), trigonal Te and O₂ molecules.", "The TiO₂ in the mixture lies 14 meV per atom below its usual form, which is in space group P4_2/mnm (COD 9001681).", "No moments survive from a start with parallel spins.", "The band gap is indirect, from a point near k = (0.74, 0.03, −0.64) to Γ. The least direct gap lies at Γ. Here k is in the reciprocal axes of the conventional cell."]}, "run_times": {"relaxation_and_ground_state": ["The learned potential PET-MAD, first guess at the structure, which DFT may not use (18 atoms): 16 s on 4 vCPUs (AMD EPYC).", "Our DFT code, r²SCAN single point, 2 runs (18 atoms): 21 s (3×3×3 k-mesh) and 73 s (48 k-points, spin-polarised) on 4 vCPUs (Intel Xeon).", "Our DFT code, r²SCAN relaxation, 2 runs (18 atoms): 19 s (144 k-points, 2 steps) and 29 s (48 k-points, 9 steps) on 16 vCPUs (Intel Xeon).", "Our DFT code, r²SCAN single point with band energies, 2 runs (18 atoms, 48 k-points): 21 s (bands at 78 k-points) and 29 s (bands at 59 k-points) on 16 vCPUs (Intel Xeon).", "Our DFT code, r²SCAN single point with band energies (18 atoms, 48 k-points, bands at 30 k-points): 41 s on 4 vCPUs (Intel Xeon).", "Our DFT code, r²SCAN+SOC single point with band energies (18 atoms, 3×3×3 k-mesh, bands at 13 k-points): 30 s on 16 vCPUs (Intel Xeon).", "Together these used 44 vCPU-minutes."]}}